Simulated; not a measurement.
{"formula": "SrBiMn2O6", "space_group": "Cm", "property": "electric field gradients and quadrupole couplings", "method": {"name": "r²SCAN+U (U = 1.7 eV on Mn)", "program": "dft", "known_error": "In our tests on 74 crystals, none a known magnet or with a U, 83 quadrupole couplings lay typically 10% from the measured ones, but small ones can be far off, and in four salts with nearly degenerate d orbitals Fe's Mössbauer splittings were mostly 1.6 to 3 times too large."}, "notes": ["The gradients are for atoms at rest. Vzz is the tensor's principal value of largest size. A coupling is the size of eQVzz/h, for the isotope's tabulated quadrupole moment Q (Stone, IAEA, INDC(NDS)-0833, 2021, and for Bi arXiv:2503.19488). A site's number counts its element's sites in the structure's order. The gradients are calculated with harder PAW data than usual, which can change the gradients at elements other than Bi by about a tenth.", "Spin–orbit coupling is left out, which can move the gradients at and beside Bi. In our tests it moved some heavy elements' by next to nothing, and Bi's in Bi₂Se₃ by over half.", "The gradients are those of the magnetic state, whose order, uneven filling of the orbitals or slight distortion can give a site a gradient or an asymmetry that the structure's symmetry forbids. Where it makes a site's atoms differ, the largest is given. An NQR line leaves out the hyperfine field of that order, which would split it.", "The remaining notes are on the crystal's structure and ground state.", "r²SCAN+U can choose the wrong magnetic order, or give one to a crystal that really has none."], "caution": "Some of these results are doubtful; see the notes after them.", "values": {"sites": {"Sr": {"Vzz_1e21_V_per_m2": -2.16, "asymmetry": 0.07, "isotope": "87Sr", "quadrupole_coupling_size_MHz": 15.9, "highest_NQR_line_MHz": 2.65}, "Bi": {"Vzz_1e21_V_per_m2": -22.0, "asymmetry": 0.3, "Vzz_axis": "towards a neighbouring O", "isotope": "209Bi", "quadrupole_coupling_size_MHz": 224, "highest_NQR_line_MHz": 37.1}, "Mn": {"Vzz_1e21_V_per_m2": -0.45, "asymmetry": 0.9, "isotope": "55Mn", "quadrupole_coupling_size_MHz": 3.61, "highest_NQR_line_MHz": 0.97}, "O1": {"Vzz_1e21_V_per_m2": -8.03, "asymmetry": 0.93, "isotope": "17O", "quadrupole_coupling_size_MHz": 4.97, "highest_NQR_line_MHz": 1.33}, "O2": {"Vzz_1e21_V_per_m2": 9.44, "asymmetry": 0.42, "isotope": "17O", "quadrupole_coupling_size_MHz": 5.84, "highest_NQR_line_MHz": 1.7}, "O3": {"Vzz_1e21_V_per_m2": 8.7, "asymmetry": 0.7, "isotope": "17O", "quadrupole_coupling_size_MHz": 5.39, "highest_NQR_line_MHz": 1.5}, "O4": {"Vzz_1e21_V_per_m2": 8.68, "asymmetry": 0.73, "isotope": "17O", "quadrupole_coupling_size_MHz": 5.37, "highest_NQR_line_MHz": 1.49}}}, "structure": {"cell": {"a": 7.755, "b": 7.715, "c": 5.49, "beta": 134.46}, "sites": [["Sr", "2a", 0, 0, 0], ["Bi", "2a", 0.4357, 0, 0.9472], ["Mn", "4b", 0.0085, 0.2541, 0.5044], ["O", "2a", 0.0188, 0, 0.5384], ["O", "2a", 0.542, 0, 0.4998], ["O", "4b", 0.273, 0.2166, 0.5249], ["O", "4b", 0.2745, 0.2392, 0.0101]], "relaxed_in": "r²SCAN+U (U = 1.7 eV on Mn)", "starting_structure": "a calculated one from the Materials Project"}, "ground_state": {"method": "r²SCAN+U", "program": "dft", "energy_above_hull_meV_per_atom": 10, "magnetic_order": "ferromagnetic"}, "notes_on_the_results": {"notes": ["By Löwdin's projections, Bi's p orbital along the axis of Vzz holds 0.59 electrons, and the two across it 0.52 each on average. These counts move charge from anions to cations, so they compare only between sites with like neighbours, and to about 0.03 electron. In our tests an imbalance of under 0.2 electron followed the gradient poorly.", "At Sr, Mn, O1, O2, O3 and O4, a coarser mesh of k-points may change the gradient by up to a quarter, or by 0.04 × 10²¹ V/m² where it is small.", "Where the asymmetry is near 1, Vzz's sign and axis say little.", "The remaining notes are on the crystal's structure and ground state.", "The crystal's relaxation began in space group P1 with 20 atoms in the primitive cell, and ended within 0.03 Å of the higher symmetry of space group Cm.", "The electrons with a U may settle in several states, and this is the lowest that a search found in this cell.", "The crystal comes out as a metal with its U, which suits insulators: a U favours moments, and an order of charges or orbitals that would open a gap can be missed."]}, "run_times": {"this_property": ["r²SCAN+U single point with electric field gradients (20 atoms, 864 k-points, spin-polarised, 800 eV cutoff): 18 min on 32 vCPUs (Intel Xeon).", "r²SCAN+U single point with electric field gradients (20 atoms, 432 k-points, spin-polarised, 800 eV cutoff): 21 min on 16 vCPUs (Intel Xeon).", "r²SCAN+U single point (20 atoms, 450 k-points, spin-polarised): 6.3 min on 16 vCPUs (Intel Xeon).", "Together these used 17 vCPU-hours."]}}